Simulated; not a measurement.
{"formula": "KI", "space_group": "Fm-3m", "property": "the gap and the moments in HISS, a hybrid with two range separations", "method": {"name": "a middle-range hybrid, starting from the crystal as relaxed in r²SCAN+rVV10", "program": "dft", "run_in": "HISS", "in_general": "HISS has exact exchange only at middle range (Lucero et al., 2012). Spin–orbit coupling and zero-point motion are left out. Allowing for those, in our tests it usually beat HSE06 in main-group semiconductors above 1.5 eV (tetrahedral ones mostly within 0.3), copper and silver halides, and wide-gap ionic crystals, though there it stays too narrow. Narrower gaps were too wide, and transition-metal oxides' by up to 3 eV. The DFT code gives the levels and the moments, and our own scripts find the band edges among them.", "caveats": ["Spin–orbit coupling, which is left out, may narrow this gap. In our tests on 207 iodides, pooled over methods from PBE and r²SCAN to hybrids and G₀W₀, it took 0.2 eV off the gap in the median, and up to 0.5.", "The authors of HISS fitted its three parameters partly to the band gaps of a small set of solids, and this crystal may have been among them."]}, "notes": ["The DFT code calculated the crystal as relaxed in r²SCAN+rVV10, with no atom moved, in HISS, which has exact exchange only at middle range, on PBE: at most 36%, where two electrons are 0.8 Å apart, and none where they meet or are far apart."], "values": {"band_gap_by_HISS_in_eV": 5.43, "excess_of_the_least_direct_gap_over_the_band_gap_by_HISS_in_eV": 0}, "structure": {"cell": {"a": 7.006}, "sites": [["K", "4a", 0, 0, 0], ["I", "4b", 0.5, 0.5, 0.5]], "relaxed_in": "r²SCAN+rVV10", "starting_structure": "a measured one from the Crystallography Open Database"}, "notes_on_the_results": {"notes": ["Band gap (HISS): 5.43 eV, direct, at Γ. Spin–orbit coupling, which is left out, may narrow this gap. In our tests on 207 iodides, pooled over methods from PBE and r²SCAN to hybrids and G₀W₀, it took 0.2 eV off the gap in the median, and up to 0.5. r²SCAN+rVV10's own gap is 4.58 eV, and direct."]}, "run_times": {"this_calculation": ["HISS single point (2 atoms, 4×4×4 k-mesh): 3 s on 16 vCPUs (Intel Xeon)."]}}